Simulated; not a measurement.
{"formula": "Tl2InI3", "space_group": "Immm", "property": "band gap", "method": {"name": "HSE06, without phonons or spin–orbit coupling, but for the values that name the coupling", "program": "dft", "known_error": "In our tests on ten halides of Tl or Pb, HSE06 without spin–orbit coupling missed the measured gap by 0.3 eV on average, either way."}, "notes": ["The change that spin–orbit coupling makes to the gap is from HSE06 made self-consistent with it.", "In our tests on five halides of Tl or Pb, HSE06's gap with the coupling was 0.4 to 1.0 eV narrower than the measured one.", "Coordinates of k are in the reciprocal axes of the conventional cell."], "structure": {"cell": {"a": 4.903, "b": 6.931, "c": 14.696}, "sites": [["Tl", "4i", 0, 0, 0.3326], ["In", "2a", 0, 0, 0], ["I", "2d", 0.5, 0, 0.5], ["I", "4j", 0.5, 0, 0.1649]], "relaxed_in": "r²SCAN+rVV10", "starting_structure": "a calculated one from the Alexandria database"}, "values": {"band_gap_eV": 2.1, "gap_type": "direct", "valence_top_at": "zone-boundary point k = (0.5, 0.5, 0)", "conduction_bottom_at": "zone-boundary point k = (0.5, 0.5, 0)", "least_direct_gap_eV": 2.1, "band_gap_with_spin_orbit_eV": 1.86, "least_direct_gap_with_spin_orbit_eV": 1.86}, "ground_state": {"method": "r²SCAN+rVV10", "program": "dft", "energy_above_hull_meV_per_atom": 35, "band_gap_eV": 1.76, "band_gap_with_spin_orbit_eV": 1.53, "magnetic_order": "none"}, "notes_on_the_results": {"notes": ["The conduction bands are as low at the zone-boundary point k = (0, 0.5, 0.5), to within 0.01 eV."]}, "run_times": {"this_property": ["HSE06 single point with band energies, 2 runs (6 atoms): 12 s (16 k-points, bands at 1 k-point) and 17 s (48 k-points, bands at 3 k-points) on 16 vCPUs.", "HSE06+SOC single point with band energies (6 atoms, 16 k-points, bands at 1 k-point): 36 s on 16 vCPUs (AMD EPYC).", "Together these used 17 vCPU-minutes."]}}